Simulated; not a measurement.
{"formula": "SrZn6Si2", "space_group": "P4/mmm", "property": "orbital make-up of the electronic states", "method": {"name": "r²SCAN, with Löwdin's projections of the states", "program": "our DFT code", "known_error": "In our tests on 61 crystals, our DFT code and VASP agreed within 0.05 eV on a centre and 1 point on a share nine times in ten, but another choice of orbitals often changes a share by 10 to 60% of itself, and typically moves a centre by 0.1 eV, or by 0.3 for an early metal's d and 0.7 for a metal's p."}, "notes": ["Our DFT code projects the states on free atoms' orbitals, made orthogonal by Löwdin's method, and our own script averages over energy, so counts and shares are approximate.", "A shell's centre is the mean energy of the middle 80% of its filled states, over all its element's atoms, and its marks are the means around their 10% and 90% points. Its count includes its share of the bonds, so a formally empty shell has one too.", "In our tests against measurement (in arXiv:1505.05245 and arXiv:2007.11150), r²SCAN put the d states of Zn and Cd 1.6 to 3.2 eV too high.", "Energies are from the Fermi level, and states are counted down to −17 eV. A shell may have gaps between its marks, so its centre is a mean and needn't be a level. Weight in a distant band can pull a mark far out, and the centre too.", "Densities of states are of both spins, and are converged to about 5%, except beside narrow peaks and in dips. Those at the Fermi level are averaged over about 0.1 eV, so beside a steep edge they take in its tail.", "The empty d shell of Sr is projected on for the shares, and not for the counts.", "The d shell of Sr is wide enough to take in part of the neighbours' states, so its weight at the Fermi level can be too high."], "caution": "Some of these results are doubtful; see the notes after them.", "structure": {"cell": {"a": 4.115, "c": 8.972}, "sites": [["Sr", "1a", 0, 0, 0], ["Zn", "1b", 0, 0, 0.5], ["Zn", "1d", 0.5, 0.5, 0.5], ["Zn", "4i", 0, 0.5, 0.3031], ["Si", "2h", 0.5, 0.5, 0.1422]], "relaxed_in": "r²SCAN", "starting_structure": "a calculated one from the Alexandria database"}, "values": {"filled_shells": {"Zn 3d": {"electrons_per_atom": 10.0, "centre_eV": -8.11, "lower_mark_eV": -8.7, "upper_mark_eV": -7.6}, "Si 3p": {"electrons_per_atom": 3.8, "centre_eV": -3.54, "lower_mark_eV": -7.5, "upper_mark_eV": -1.2}}, "states_at_the_fermi_level_per_eV_per_atom": 0.2, "mean_states_per_eV_per_atom_in_ranges_from_the_fermi_level": {"−1.5 to 0 eV": 0.23, "−0.3 to 0 eV": 0.2, "0 to 0.3 eV": 0.23, "0 to 1.5 eV": 0.33}, "shares_at_the_fermi_level_percent": {"Si 3p": 23, "Sr 4d": 13, "Zn 3d": 2, "the rest": 61}, "states_at_the_fermi_level_per_eV_per_atom_of_its_element": {"Sr 4d": 0.24, "Zn 3d": 0.007, "Si 3p": 0.21}}, "ground_state": {"method": "r²SCAN", "program": "our DFT code", "energy_above_hull_meV_per_atom": 112, "magnetic_order": "none"}, "notes_on_the_results": {"notes": ["Within 1.5 eV of the Fermi level the density of states, per eV and atom and averaged over about 0.1 eV, is highest (0.47) at the upper end of that range. Within 1.5 eV of the Fermi level it is lowest (0.17) at −0.40 eV.", "The rest of the states lies in shells that aren't named, such as most elements' outer s, or in no orbital, as between the atoms. At the Fermi level it is so large that the named shells are a poor description. Most metals' empty p shells aren't projected on, so their neighbours' counts and shares take in part of that weight."]}, "run_times": {"this_property": ["Our DFT code, r²SCAN single point with density of states, 2 runs (9 atoms, 324 k-points, 2,048-point k-mesh for the density of states): 14 to 15 s each on 16 vCPUs (AMD EPYC).", "Of these, the runs added for the analysis of the shells (methods run: r²SCAN) used 3.7 vCPU-minutes.", "Of these, the runs added for the analysis of the Fermi level (methods run: r²SCAN) used 4.0 vCPU-minutes.", "A calculation may also rest on runs that weren't added for it."]}}